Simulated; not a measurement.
{"material": "amorphous SiO₂/largely crystalline HfO₂ with an oxide layer of Lu, at 3.6×10¹⁴ cations/cm²", "family": "thinner and thicker dipole layers between amorphous silica and largely crystalline hafnia", "design": {"dopant": "Lu", "codopant": null, "share": 50, "cations": 4}, "added_cations_1e14_per_cm2": {"Lu": 3.63}, "method": "Learned potentials made this structure. NEP89 quenched the two films, and PET-MAD relaxed them, and then, with every mass set to 25 u, melted the middle of the stack at 5000 K, held it at 3200 K for 4.5 ps, cooled it to 1400 K in 9 ps and then to 100 K, and relaxed it. r²SCAN at 500 eV (PAW, Γ point, dipole correction) then relaxed it for up to 12 steps, towards 0.12 eV/Å. Atoms tagged 0 stayed where the potentials put them, and those tagged 2 moved as one body. The undoped stacks' and crystalline oxides' values were calculated beforehand in the DFT code, with the same PAW files. A threshold shift is the vacuum step of a blank, which is the same stack with a layer of HfO₂, less this stack's. The blank's layer has as many cations as this one. What HSE06 adds to the blank is taken from a blank with eight. No cell was tested for whether bonds still join the silica to the hafnia.", "check_against_measurements": "At this dose the method failed its check. With La, Al and Y, mean shifts from the blank were 0.165 V off, where predicting no shift gives 0.166, though the three came out in the measured order. From the stack with no layer, which wasn't the check's zero, they were 0.05 V off. The measured values were interpolated or scaled from other doses, and the other elements and quantities are unchecked at this one. No measured shift was compared for Lu.", "limits": "There is no silicon channel, gate metal or fixed charge, and the layer was put at the interface by hand. The potentials have no explicit long-range electrostatics. PET-MAD's energies favour large dipoles more than r²SCAN's do, so it probably exaggerates differences between layers. The slab's free faces can set its gap. The melt's height is fixed by an assumed volume for each oxide, which the added thickness mostly repeats.", "note": "This is one small glass. Its step scatters from glass to glass by 0.6 to 1.2 V, depending on the layer, so only the mean of many is a prediction. A state's shares are as the DFT code divides it among the atoms, and another division would give other shares.", "zero_of_the_shifts": "The blank only adds HfO₂ to HfO₂, which should shift nothing, yet its vacuum step lies 0.21 ± 0.05 V from that of the stack with no layer, for an unknown cause. So the zero of these shifts is unsure by about that much, and those from the blank were mostly more negative than the measured ones. This layer's mean shift is negative from the blank and positive from the stack with no layer, so the calculation doesn't show which way it moves a threshold.", "threshold_shift_of_all_cells_V": {"mean": -0.047, "standard_error": 0.087, "cells": 128, "mean_from_the_stack_with_no_layer": 0.166}, "r2SCAN": {"vacuum_step_hafnia_less_silica_eV": -1.993, "slab_gap_eV": 3.973, "highest_filled_state_shares": {"O": 0.9, "Si": 0.02, "Hf": 0.0, "Lu": 0.08}, "lowest_empty_state_shares": {"O": 0.38, "Si": 0.0, "Hf": 0.62, "Lu": 0.0}, "threshold_shift_V": 0.582, "largest_force_left_eV_per_angstrom": 0.113, "dopants": {"Lu": {"effective_coordination_number": 5.0, "oxygen_bond_angstrom": 2.183, "share_of_its_oxygens_on_Si": 0.45, "share_of_its_oxygens_on_Hf": 0.7}}, "Si_O_Si_bridges": 44, "oxygens_on_one_Si": 9, "O_O_bonds": 0}, "structure_from_the_learned_potentials": {"cell_angstrom": [10.5, 10.5, 28.0], "elements": "O Si O Si O O Si Si O Si O Si O O O O Si O O O O Si Si O O O Si O O O O O Si O O O O Si O O O O Si O O Si Si Si O O O Si O O Si O O O O O O Si Si O O O O O Si Si Si Si O Hf O O Hf O O O Hf Hf O O O Hf O Hf O Hf O O Hf O O O O Hf O O O O O Hf Hf O O Hf Hf O O Hf Hf O Hf O O Hf O O O O O O O O Hf O Hf O Hf O O O O O O Hf O O O Hf Hf Hf Lu Lu O O O O O Lu Lu O", "tags": "0011100001111100010101111001100101010111011010111111001101100000000000111122222221121211112122221211111121212222222221211112222111221212111121111111111111", "positions_angstrom": [[10.264, 2.8, 5.505], [2.263, 7.018, 7.05], [6.7, 6.586, 12.139], [6.903, 10.454, 12.492], [4.105, 7.045, 10.904], [3.798, 2.827, 8.294], [10.419, 5.594, 7.545], [8.931, 3.667, 6.014], [3.517, 6.931, 6.046], [5.427, 6.113, 11.252], [5.806, 2.126, 9.821], [4.159, 2.37, 9.779], [8.31, 4.275, 12.014], [3.91, 0.749, 10.014], [2.628, 7.058, 8.63], [5.298, 7.05, 7.87], [6.586, 6.3, 8.462], [8.496, 10.158, 12.344], [7.691, 7.498, 8.528], [8.829, 6.524, 10.784], [1.378, 5.684, 6.866], [9.937, 0.364, 12.551], [2.985, 1.07, 15.919], [9.126, 2.572, 10.036], [0.397, 0.169, 11.219], [4.754, 1.205, 6.353], [3.985, 2.627, 6.69], [6.308, 10.207, 10.962], [9.612, 1.974, 12.594], [5.816, 10.239, 8.324], [1.142, 0.468, 6.135], [6.639, 7.735, 15.956], [9.658, 3.0, 8.575], [3.694, 2.748, 13.241], [2.437, 2.69, 6.142], [2.319, 5.005, 12.851], [10.167, 6.987, 8.322], [8.291, 5.91, 12.278], [4.864, 4.912, 12.218], [6.278, 9.344, 13.474], [7.506, 3.908, 5.228], [1.946, 8.679, 10.603], [5.551, 0.47, 9.788], [3.308, 9.922, 7.445], [0.367, 3.92, 11.449], [5.055, 7.336, 6.283], [0.666, 9.556, 10.073], [9.073, 7.442, 9.46], [6.097, 5.639, 9.858], [6.542, 1.398, 13.1], [9.709, 8.818, 9.981], [0.896, 5.333, 11.968], [1.452, 8.335, 6.541], [1.031, 9.946, 8.542], [2.618, 7.261, 10.224], [3.372, 3.42, 10.733], [5.306, 8.948, 6.059], [1.532, 6.185, 10.776], [8.019, 6.022, 14.015], [5.923, 6.235, 5.418], [10.247, 4.506, 8.727], [1.723, 9.815, 7.12], [6.281, 4.722, 5.989], [6.855, 5.044, 7.478], [4.933, 3.802, 6.061], [8.547, 2.899, 7.397], [9.44, 5.187, 6.324], [0.447, 2.175, 7.99], [0.943, 2.064, 6.42], [4.836, 10.209, 7.018], [3.544, 3.953, 12.261], [9.418, 3.172, 11.536], [0.531, 5.433, 19.046], [0.823, 3.458, 16.817], [0.661, 6.343, 22.709], [0.656, 8.785, 22.771], [9.41, 2.397, 22.348], [2.407, 6.392, 20.75], [4.156, 6.342, 22.707], [2.408, 1.145, 20.766], [2.407, 7.638, 22.339], [4.274, 4.112, 17.188], [6.792, 3.828, 15.473], [9.407, 9.117, 20.957], [7.52, 7.624, 18.685], [5.91, 2.397, 22.348], [2.445, 10.18, 16.716], [5.953, 0.994, 18.471], [4.372, 4.56, 15.163], [2.375, 6.214, 18.596], [5.904, 6.396, 20.75], [3.232, 6.125, 16.788], [0.66, 4.98, 21.232], [2.408, 3.863, 20.951], [7.658, 8.785, 22.772], [0.658, 3.542, 22.767], [7.617, 10.308, 19.085], [9.408, 7.641, 22.341], [6.129, 10.194, 16.87], [5.955, 5.535, 17.126], [9.354, 7.49, 16.783], [7.832, 1.9, 17.747], [2.374, 3.999, 17.844], [9.27, 6.265, 18.488], [4.158, 10.232, 21.248], [0.717, 10.331, 19.138], [9.41, 6.393, 20.754], [7.758, 8.937, 17.192], [7.659, 10.233, 21.251], [5.909, 3.868, 20.953], [7.659, 1.1, 22.725], [2.408, 2.395, 22.349], [0.658, 10.232, 21.249], [9.412, 3.863, 20.949], [7.661, 4.979, 21.23], [0.661, 1.098, 22.725], [4.156, 8.783, 22.769], [9.47, 0.864, 18.602], [4.159, 1.097, 22.724], [9.316, 4.797, 16.907], [4.25, 5.238, 19.104], [1.076, 4.832, 15.346], [10.343, 2.518, 18.205], [5.909, 9.121, 20.961], [7.662, 3.542, 22.763], [5.908, 1.149, 20.766], [5.907, 7.639, 22.339], [3.975, 7.858, 18.76], [6.135, 5.922, 15.019], [1.588, 1.896, 15.819], [4.158, 4.979, 21.232], [2.407, 9.118, 20.958], [7.749, 5.037, 19.054], [9.409, 1.144, 20.768], [4.231, 0.02, 19.08], [7.656, 6.345, 22.703], [9.406, 10.134, 16.943], [2.496, 9.47, 18.624], [1.41, 7.886, 18.116], [5.694, 3.036, 18.223], [4.157, 3.54, 22.765], [7.472, 3.794, 17.353], [2.74, 6.062, 14.88], [5.634, 6.777, 18.746], [0.549, 9.379, 15.683], [9.923, 6.158, 15.098], [3.9, 0.429, 14.752], [4.099, 2.082, 16.581], [0.1, 10.28, 13.91], [10.198, 6.012, 12.854], [4.49, 7.092, 14.479], [5.128, 9.124, 15.051], [5.303, 2.341, 14.42], [1.27, 7.474, 14.957]]}, "structure_after_r2SCAN": {"cell_angstrom": [10.5, 10.5, 28.0], "elements": "O Si O Si O O Si Si O Si O Si O O O O Si O O O O Si Si O O O Si O O O O O Si O O O O Si O O O O Si O O Si Si Si O O O Si O O Si O O O O O O Si Si O O O O O Si Si Si Si O Hf O O Hf O O O Hf Hf O O O Hf O Hf O Hf O O Hf O O O O Hf O O O O O Hf Hf O O Hf Hf O O Hf Hf O Hf O O Hf O O O O O O O O Hf O Hf O Hf O O O O O O Hf O O O Hf Hf Hf Lu Lu O O O O O Lu Lu O", "tags": "0011100001111100010101111001100101010111011010111111001101100000000000111122222221121211112122221211111121212222222221211112222111221212111121111111111111", "positions_angstrom": [[10.264, 2.8, 5.505], [2.263, 7.018, 7.05], [6.614, 6.28, 12.298], [7.092, 10.376, 12.36], [4.091, 6.943, 10.94], [3.798, 2.827, 8.294], [10.419, 5.594, 7.545], [8.931, 3.667, 6.014], [3.517, 6.931, 6.046], [5.391, 5.966, 11.238], [5.737, 2.069, 9.883], [4.086, 2.228, 9.744], [8.389, 4.227, 11.994], [3.908, 0.6, 9.969], [2.628, 7.058, 8.63], [5.298, 7.05, 7.87], [6.586, 6.3, 8.462], [8.68, 10.094, 12.217], [7.691, 7.498, 8.528], [8.722, 6.574, 10.77], [1.378, 5.684, 6.866], [10.086, 0.34, 12.502], [3.245, 1.139, 15.558], [9.105, 2.522, 10.016], [0.526, 0.204, 11.16], [4.754, 1.205, 6.353], [3.985, 2.627, 6.69], [6.407, 10.107, 10.878], [9.686, 1.934, 12.604], [5.816, 10.239, 8.324], [1.142, 0.468, 6.135], [6.67, 7.766, 15.888], [9.658, 3.0, 8.575], [3.69, 2.65, 13.228], [2.437, 2.69, 6.142], [2.372, 4.909, 12.678], [10.167, 6.987, 8.322], [8.373, 5.862, 12.218], [4.837, 4.628, 11.954], [6.552, 9.259, 13.378], [7.506, 3.908, 5.228], [1.948, 8.608, 10.629], [5.566, 0.41, 9.793], [3.308, 9.922, 7.445], [0.424, 3.782, 11.345], [5.055, 7.336, 6.283], [0.712, 9.532, 10.065], [9.07, 7.468, 9.442], [6.16, 5.657, 9.87], [6.747, 1.352, 12.878], [9.75, 8.807, 9.997], [0.962, 5.204, 11.803], [1.452, 8.335, 6.541], [1.031, 9.946, 8.542], [2.628, 7.208, 10.212], [3.169, 3.154, 10.692], [5.306, 8.948, 6.059], [1.548, 6.075, 10.619], [8.256, 6.208, 13.884], [5.923, 6.235, 5.418], [10.247, 4.506, 8.727], [1.723, 9.815, 7.12], [6.281, 4.722, 5.989], [6.855, 5.044, 7.478], [4.933, 3.802, 6.061], [8.547, 2.899, 7.397], [9.44, 5.187, 6.324], [0.447, 2.175, 7.99], [0.943, 2.064, 6.42], [4.836, 10.209, 7.018], [3.487, 3.752, 12.15], [9.458, 3.089, 11.508], [0.802, 5.568, 18.637], [1.107, 3.527, 16.518], [0.935, 6.48, 22.299], [0.93, 8.921, 22.361], [9.685, 2.533, 21.938], [2.681, 6.529, 20.34], [4.431, 6.478, 22.297], [2.682, 1.281, 20.356], [2.681, 7.775, 21.929], [4.532, 4.177, 16.838], [7.059, 3.885, 15.087], [9.682, 9.254, 20.547], [7.828, 7.757, 18.363], [6.184, 2.533, 21.938], [2.739, 10.242, 16.36], [6.197, 1.138, 18.074], [4.634, 4.621, 14.803], [2.656, 6.327, 18.195], [6.179, 6.533, 20.34], [3.519, 6.175, 16.416], [0.934, 5.116, 20.822], [2.682, 3.999, 20.541], [7.933, 8.921, 22.362], [0.933, 3.678, 22.357], [7.869, 10.418, 18.687], [9.682, 7.777, 21.931], [6.376, 10.338, 16.491], [6.218, 5.52, 16.763], [9.628, 7.679, 16.412], [8.072, 2.011, 17.376], [2.653, 4.063, 17.537], [9.52, 6.4, 18.118], [4.432, 10.368, 20.838], [0.984, 10.438, 18.726], [9.685, 6.529, 20.344], [7.98, 9.092, 16.871], [7.934, 10.369, 20.841], [6.184, 4.004, 20.543], [7.934, 1.236, 22.315], [2.683, 2.531, 21.939], [0.932, 10.368, 20.839], [9.686, 3.999, 20.539], [7.936, 5.115, 20.82], [0.936, 1.234, 22.315], [4.43, 8.92, 22.359], [9.718, 0.996, 18.223], [4.434, 1.234, 22.314], [9.536, 4.954, 16.563], [4.529, 5.368, 18.71], [1.333, 4.908, 15.11], [10.534, 2.686, 17.891], [6.184, 9.258, 20.551], [7.936, 3.678, 22.353], [6.183, 1.285, 20.356], [6.182, 7.776, 21.929], [4.262, 7.964, 18.339], [6.314, 6.037, 14.658], [1.859, 1.978, 15.534], [4.432, 5.115, 20.822], [2.681, 9.254, 20.548], [7.992, 5.183, 18.669], [9.683, 1.28, 20.358], [4.494, 0.135, 18.696], [7.931, 6.481, 22.293], [9.609, 10.274, 16.607], [2.795, 9.565, 18.262], [1.696, 8.005, 17.643], [5.959, 3.148, 17.876], [4.432, 3.676, 22.355], [7.735, 3.906, 16.957], [2.972, 6.105, 14.524], [5.945, 6.876, 18.276], [0.783, 9.294, 15.584], [10.2, 6.243, 14.835], [4.164, 0.47, 14.419], [4.383, 2.125, 16.246], [0.277, 10.245, 13.824], [10.302, 5.932, 12.657], [4.657, 7.173, 14.136], [5.243, 9.172, 14.859], [5.552, 2.421, 14.132], [1.527, 7.499, 14.617]]}, "run_times": ["melt and quench of 2 cells with the learned potential PET-MAD, 64 runs (154 atoms): 1,735 to 4,875 s each on 4 vCPUs (AMD EPYC, Intel Xeon).", "r²SCAN relaxation, 128 runs (154 atoms): 93 to 988 s each on 16 vCPUs (AMD EPYC, Intel Xeon).", "HSE06 single point, 4 runs (154 atoms): 385 to 633 s each on 16 vCPUs (AMD EPYC, Intel Xeon)."]}